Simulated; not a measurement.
{"material": "Cmcm Pd₃S(001) on Pm-3m RuAl(110)", "family": "joints between two conductors", "design": {"substrate": "RuAl", "film": "Pd3S", "fit": 1}, "method": "One abrupt interface between two stoichiometric slabs in vacuum, at 0 K, with the film strained to the substrate. Indices are on the axes of each space group's standard setting. Each crystal was relaxed beforehand in r²SCAN+rVV10 in VASP. The learned potential PET-MAD ranked its faces and endings, and with D3 chose the arrangement, and but for magnetic metals and some other magnets set the film's thinning and inner displacements and each slab's far face, which DFT holds as they are. r²SCAN+rVV10 in our DFT code (PAW, 480 eV, dipole correction) relaxed up to 6 Å on each side of the interface, and the same atoms of each slab alone, for up to three pairs of endings. The values are those of the pair with the highest work of separation less the cost of its two cuts, which is the potential's less what the bare slabs gain in DFT.", "check_against_measurements": {"summary": "The works were compared with published values for 30 pairs. The 6 pairs of solid elements, whose values rest on estimated surface energies, were 0.27 J/m² off (root mean square), but the 24 of a metal on a carbide, nitride or boride, mostly measured as liquid drops and then raised by 28% (the median by which the solid metals' calculated surface energies exceed their liquids' measured surface tensions), were 1.3 J/m² too high on average, and their differences hardly beat predicting none (1.15 against 1.26 J/m²). The work functions of 41 faces, nearly all of elements, were 0.31 eV off, and 0.11 eV too low on average. Works between other compounds, and the distance, are unchecked. About a fifth of the library was added after this comparison: most of its magnets, ordered alloys and semimetals, every crystal of over 24 atoms, and those with Pr, Nd or a noble gas.", "properties": {"work of separation": {"bar": "missed, with an error in a change of 1.18 J/m², against a bar of 0.45 and 1.44 for predicting no change", "least_change_taken_as_resolved": "1.45 J/m²"}, "contact potential": {"bar": "missed, with an error in a change of 0.41 eV, against a bar of 0.30 and 0.82 for predicting no change", "least_change_taken_as_resolved": "0.45 eV"}}}, "warnings": ["Nothing tests how far the two crystals would react in time, or whether this interface could be grown. Other faces, endings or oxygen contents can give very different values."], "caution": "Some of these results are doubtful; see the notes after them.", "substrate": {"formula": "RuAl", "space_group": "Pm-3m", "lattice_lengths_A": [2.979, 2.979, 2.979], "face": "(110)", "cells_in_the_ending": 1, "outer_planes_before_relaxing": "RuAl, RuAl at 2.1 Å", "on_the_relaxed_bare_face": "each element's outermost atom lies at a depth of 0.0 Å for Ru and 0.0 Å for Al", "bare_work_function_eV": 4.83}, "film": {"formula": "Pd3S", "space_group": "Cmcm", "lattice_lengths_A": [7.367, 5.358, 6.299], "face": "(001)", "cells_in_the_ending": 1, "outer_planes_before_relaxing": "Pd, Pd₂S at 1.6 Å", "on_the_relaxed_bare_face": "each element's outermost atom lies at a depth of 0.0 Å for S and 0.2 Å for Pd", "note": "The lattice lengths are the unstrained crystal's, and the bare levels the strained film's.", "bare_work_function_eV": 5.21}, "fit": "2 cells of Pd₃S(001) on 3 of RuAl(110), with [010] along [1-11], in 37.6 Å² and 68 atoms; the film is strained by −1.0% and −3.7% in the plane and +5.2% along its normal", "values": {"work_of_separation_J_per_m2": 3.45, "shortest_distance_across_A": 2.26, "contact_potential_eV": 0.38}, "standard_errors": {}, "definitions": {"work_of_separation_J_per_m2": "The energy to part the interface into two relaxed slabs, with the film still strained.", "shortest_distance_across_A": "The shortest distance between an atom of the substrate and one of the film.", "contact_potential_eV": "The film's work function less the substrate's, on the bare faces that join."}, "search": ["the learned potential PET-MAD, with D3's dispersion, relaxed 32 placings of 2 pairs of endings, and has a work of separation of 3.68 J/m² for this one", "RuAl ends, before relaxing and in one cell of its face, in RuAl, RuAl at 2.1 Å", "Pd₃S ends, before relaxing and in one cell of its face, in Pd, Pd₂S at 1.6 Å"], "other_endings": ["in the same DFT with Pd₃S ending in Pd₂S, Pd at 1.6 Å, which ranks 0.46 J/m² behind: contact potential +0.56 eV and work of separation 3.04 J/m², with a bare work function of 5.39 eV for Pd₃S and S–Ru nearest across (its joined cell's furthest atom, of Pd, moved 0.49 Å)"], "bonding": "shortest distance across 2.26 Å (S–Ru, the film's atom first); contacts within 1.17 times their covalent radii and 0.7 Å of both atoms' shortest: S–Ru 8.0 per nm² at 2.26–2.29 Å, Pd–Al 15.9 per nm² at 2.55–2.64 Å, Pd–Ru 15.9 per nm² at 2.79–2.93 Å", "structure": {"cell_A": [[2.979, 4.212, 0.0], [-5.957, 4.212, 0.0], [0.0, 0.0, 38.4]], "symbols": "Ru Al Ru Al Ru Al Ru Al Ru Al Ru Al Ru Al Ru Al Ru Al Ru Al Ru Al Ru Al Ru Al Ru Al Ru Al Ru Al Ru Al Ru Al Pd Pd S Pd Pd Pd S Pd Pd Pd S Pd Pd Pd S Pd Pd Pd S Pd Pd Pd S Pd Pd Pd S Pd Pd Pd S Pd", "substrate_atoms": 36, "positions_from_the_learned_potential_A": [[-2.98, 6.32, 7.45], [-1.49, 4.21, 7.48], [-2.98, 4.21, 9.55], [-1.49, 6.31, 9.52], [-2.98, 6.32, 11.62], [-1.49, 4.21, 11.64], [-2.98, 4.22, 13.73], [-1.49, 6.32, 13.72], [-2.98, 6.33, 15.83], [-1.5, 4.21, 15.85], [-2.94, 4.2, 18.06], [-1.49, 6.38, 17.81], [0.0, 2.1, 7.45], [-4.46, 4.21, 7.48], [-2.98, 8.42, 9.55], [-4.47, 6.31, 9.52], [0.0, 2.1, 11.62], [-4.47, 4.21, 11.64], [-5.95, 4.21, 13.73], [-4.47, 6.32, 13.72], [0.0, 2.1, 15.83], [-4.47, 4.22, 15.82], [2.94, 4.21, 18.08], [-4.47, 6.3, 17.86], [0.0, 6.32, 7.45], [1.49, 4.21, 7.48], [0.0, 4.21, 9.55], [-1.49, 2.1, 9.52], [0.0, 6.32, 11.62], [1.49, 4.21, 11.64], [-0.0, 4.21, 13.73], [-1.48, 2.11, 13.72], [-0.0, 6.32, 15.8], [1.51, 4.21, 15.82], [-0.04, 4.21, 17.96], [-1.51, 2.06, 17.81], [-1.51, 1.4, 30.71], [-5.19, 4.0, 30.71], [1.56, 3.33, 30.95], [-0.8, 6.31, 29.2], [-3.08, 6.98, 27.55], [0.6, 4.37, 27.55], [-0.19, 0.84, 27.52], [-0.77, 6.34, 25.88], [-1.48, 1.42, 24.43], [-5.17, 4.01, 24.17], [1.6, 3.34, 24.14], [-1.02, 6.15, 22.59], [-2.93, 6.22, 19.98], [1.15, 4.69, 21.84], [2.69, 4.2, 20.33], [-0.04, 6.26, 19.93], [-3.0, 5.62, 30.71], [-0.72, 4.0, 30.71], [-2.91, 3.33, 30.95], [0.69, 2.1, 29.2], [-1.59, 2.76, 27.55], [-3.87, 4.37, 27.55], [-1.68, 5.05, 27.52], [0.72, 2.13, 25.88], [-3.02, 5.61, 24.3], [-0.68, 4.04, 24.43], [-2.88, 3.31, 24.06], [0.58, 2.06, 22.61], [-1.73, 3.6, 21.91], [-4.25, 4.24, 21.24], [-1.41, 4.29, 19.75], [-0.01, 2.23, 19.93]], "relaxed_positions_A": [[-2.98, 6.32, 7.45], [-1.49, 4.21, 7.48], [-2.98, 4.21, 9.55], [-1.49, 6.31, 9.52], [-2.98, 6.32, 11.62], [-1.49, 4.21, 11.64], [-2.97, 4.22, 13.75], [-1.49, 6.33, 13.73], [-2.98, 6.33, 15.85], [-1.5, 4.22, 15.88], [-2.94, 4.21, 18.08], [-1.48, 6.4, 17.82], [0.0, 2.1, 7.45], [-4.46, 4.21, 7.48], [-2.98, 8.42, 9.55], [-4.47, 6.31, 9.52], [0.0, 2.1, 11.62], [-4.47, 4.21, 11.64], [-5.95, 4.22, 13.74], [-4.47, 6.32, 13.73], [0.01, 2.11, 15.84], [-4.47, 4.23, 15.86], [2.96, 4.23, 18.1], [-4.46, 6.32, 17.88], [0.0, 6.32, 7.45], [1.49, 4.21, 7.48], [0.0, 4.21, 9.55], [-1.49, 2.1, 9.52], [0.0, 6.32, 11.62], [1.49, 4.21, 11.64], [-0.0, 4.21, 13.75], [-1.49, 2.11, 13.73], [-0.0, 6.33, 15.81], [1.51, 4.22, 15.84], [-0.04, 4.23, 17.97], [-1.51, 2.06, 17.82], [-1.61, 1.26, 30.78], [-5.28, 3.86, 30.78], [1.46, 3.19, 31.02], [-0.89, 6.17, 29.27], [-3.18, 6.84, 27.62], [0.5, 4.24, 27.62], [-0.29, 0.7, 27.59], [-0.87, 6.21, 25.95], [-1.55, 1.36, 24.41], [-5.2, 3.93, 24.27], [1.55, 3.27, 24.3], [-0.91, 6.12, 22.64], [-2.92, 6.23, 20.02], [1.21, 4.66, 21.79], [2.81, 4.23, 20.36], [-0.02, 6.28, 19.95], [-3.1, 5.48, 30.78], [-0.82, 3.86, 30.78], [-3.0, 3.19, 31.02], [0.6, 1.96, 29.27], [-1.69, 2.62, 27.62], [-3.97, 4.24, 27.62], [-1.78, 4.92, 27.59], [0.62, 1.99, 25.95], [-3.05, 5.56, 24.18], [-0.73, 3.95, 24.47], [-2.94, 3.26, 24.21], [0.55, 2.05, 22.68], [-1.64, 3.61, 21.89], [-4.17, 4.26, 21.35], [-1.4, 4.32, 19.77], [0.01, 2.26, 19.94]], "largest_force_eV_per_A": 0.045}, "notes_on_the_results": {"warnings": ["The joined cell has rearranged, moving an atom of S in Pd₃S by 1.4 Å, and another search could end elsewhere.", "Alone, the slab of Pd₃S has rearranged, moving an atom of Pd by 1.6 Å. Its bare levels are that slab's, and the work is measured against it."]}, "run_times": ["structure search with the learned potential PET-MAD and D3 (68 atoms): 115 s on 16 vCPUs (Intel Xeon).", "r²SCAN+rVV10 relaxation of a slab in our DFT code, 5 runs (32 to 68 atoms): 38 to 137 s each on 16 vCPUs (AMD EPYC, Intel Xeon).", "r²SCAN+rVV10 single point of a slab in our DFT code, 5 runs (32 to 68 atoms): 34 to 188 s each on 16 vCPUs (AMD EPYC, Intel Xeon)."]}